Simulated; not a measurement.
{"formula": "Na2In2GeSe6", "space_group": "Cc", "property": "effective masses", "method": {"name": "r²SCAN+rVV10 without spin–orbit coupling or phonons, as the bare bands' conductivity masses, averaged over each edge's carriers at 300 K", "program": "The DFT code and BoltzTraP2 26.3.1", "known_error": "In our tests against HSE06 with spin–orbit coupling, r²SCAN's mean masses were 8% off for the electrons of 12 semiconductors and 13% off for the holes of nine, which were mostly too light."}, "notes": ["A carrier's mass is the harmonic mean over directions.", "The distance to the next band is the least at one k-point, among the states within 0.1 eV of the edge.", "Spin–orbit coupling on its heavy atoms can change the masses markedly.", "Coordinates of k are in the reciprocal axes of the conventional cell.", "The remaining notes are on the crystal's structure and ground state.", "The gap in r²SCAN+rVV10 is typically 20 to 30% too narrow, by our tests."], "values": {"electron_mass_mₑ": 0.37, "electron_masses_by_direction_mₑ": {"at 9° from the normal to the bc plane": 0.34, "along b": 0.38, "at 9° from c": 0.4}, "electron_density_of_states_mass_mₑ": 0.35, "effective_density_of_conduction_states_at_300_K_per_cm3": 5.2e+18, "conduction_bottom_at": "Γ", "distance_to_the_next_conduction_band_eV": 0.28, "hole_mass_mₑ": 1.4, "hole_masses_by_direction_mₑ": {"at 3° from [101]": 0.49, "at 4° from [10−1]": 8.0, "along b": 18}, "hole_density_of_states_mass_mₑ": 3.9, "effective_density_of_valence_states_at_300_K_per_cm3": 1.9e+20, "valence_top_at": "near k = (0, 0.17, 0)", "distance_to_the_next_valence_band_eV": 0.01}, "structure": {"cell": {"a": 12.725, "b": 8.096, "c": 12.822, "beta": 108.9}, "sites": [["Na", "4a", 0, 0.0763, 0], ["Na", "4a", 0.2184, 0.3052, 0.67], ["In", "4a", 0.0364, 0.4209, 0.3135], ["In", "4a", 0.3513, 0.0644, 0.0087], ["Ge", "4a", 0.2903, 0.226, 0.2551], ["Se", "4a", 0.0185, 0.2758, 0.4854], ["Se", "4a", 0.2103, 0.0038, 0.8112], ["Se", "4a", 0.213, 0.2578, 0.0636], ["Se", "4a", 0.25, 0.4603, 0.3461], ["Se", "4a", 0.4143, 0.2005, 0.6268], ["Se", "4a", 0.4847, 0.235, 0.2999]], "relaxed_in": "r²SCAN+rVV10", "starting_structure": "a measured one from the Crystallography Open Database"}, "ground_state": {"method": "r²SCAN+rVV10", "program": "dft", "energy_above_hull_meV_per_atom": 0, "magnetic_order": "none"}, "run_times": {"this_property": ["r²SCAN+rVV10 single point with band energies, 6 runs (22 atoms, 18 k-points): from 24 s (bands at 30 k-points) to 2.3 min (bands at 259 k-points) on 16 vCPUs, summing to 9.6 min.", "r²SCAN+rVV10 single point with band energies (22 atoms, 18 k-points, bands at 1 k-point): 27 s on 4 vCPUs (AMD EPYC).", "BoltzTraP2, band interpolation and Boltzmann transport (22 atoms, 9 bands, 577 irreducible k-points): 17 s on 4 vCPUs (AMD EPYC).", "Together these used 2.6 vCPU-hours."]}}